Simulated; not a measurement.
{"property": "binding energies and charge levels of a defect pair", "host": "litharge-type SnO", "formula": "SnO", "space_group": "P4/nmm", "defect": "F on a site of O next to Ga on a site of Sn", "symbol": "F_O–Ga_Sn", "method": "The defects' values and the gaps are calculated by DFT, and not measured. The main ones are the hybrid HSE06's, with r²SCAN's beside them where those were obtained. The program is the DFT code, a plane-wave PAW code, at 420 eV, with one mean-value k-point in each supercell. In every functional the cell is held at r²SCAN's lattice, and the host's sites and the distances between them are r²SCAN's. At each charge r²SCAN relaxed many starts in the small cell (sites, bonds made or broken, spins and random moves), and the best of those in the main cell. HSE06 then relaxed the best few at the charges that might be stable, with further starts where a carrier might settle on one atom. Charged cells have Kumagai and Oba's correction (Phys. Rev. B 89, 195205), by our own code, with the static permittivity. Band edges are the perfect crystal's in the same functional, a hybrid's from a coarse mesh plus r²SCAN's change to a fine one, and they aren't shifted to the measured gap. As a check of the size, r²SCAN's lowest structures were relaxed again in the large cell. There is no spin–orbit coupling, dispersion term or vibrational energy. Each run's spin is collinear and fixed. Open shells with no net spin were tried only on dangling bonds in a covalent crystal, or where some moments had turned over by themselves. Holes on separate anions were mostly tried only with parallel spins, so their net spin is undecided.", "known_error": "Against 60 measured levels of pairs, most of them in Si and none a deep one in an oxide, this method's HSE06 missed by 0.09 eV on average and by at most 0.42, so close levels or spins may be in the wrong order, and 14 of the 60 came out metastable or at or beyond a band's edge. Against 18 measured binding energies HSE06 missed by 0.21 eV on average and by at most 0.74, nearly always binding too strongly. Other functionals' values weren't checked against measurements. Levels in wide-gap oxides and nitrides are probably less sure, since they move with the share of exact exchange. The large cell moved about 95% of r²SCAN's levels and bindings by 0.09 eV or less, though it tends to move a layered host's further. Searching 61 defects again, with three times the random moves, found a lower state in HSE06 for 5 of them, by 0.2 to 0.5 eV, and at 7 of 183 stable charges.", "definitions": "The two parts are nearest neighbours of their kinds of site, and an interstitial lies beside its partner or on an atom beside it. A binding energy is the separate parts' energy less the pair's, so it's positive where they attract. At a fixed charge the parts share it in the cheapest way that their counted states allow, which may leave a hole (h⁺) or an electron (e⁻) to the crystal. At a given Fermi level each has its own stable charge, and electrons come and go at that level. A neutral defect is the lowest of its neutral state and its charged ones with their carriers given to the crystal, at the band's edge or self-trapped. Each charge has the lowest sites, shape and spin that were found for it, so a level may join states on unlike sites. Levels are thermodynamic. Stable charges, structures and unlabelled values are HSE06's. A level at or just beyond an edge is of a localised state, and may lie inside the real gap, above all where HSE06's is too narrow. Another functional's values are for the same charges, from its own valence band, and may lie outside its own gap. They're left out where no such state was obtained in it, or its lowest isn't counted. A state isn't counted if a carrier has over 30% of its weight spread on the far half of the atoms, so shallow, hydrogen-like levels are missing, and such a donor or acceptor shows as charged across the gap. Nor is one in which the host breaks down at an extreme charge, by joining its anions with more holes than the parts bring or by further atoms leaving their sites, though most that have a milder charge's shape do count, as do most pairs with v_O at +2. Such states weren't searched in full. A state's energy is its cell's less the perfect cell's, with its electrons exchanged at the valence band's top and no reservoir for its atoms. Its nearest atoms are in Å from its middle. An atom's moment is the spin in its share of the cell, which can be a neighbour's dangling bond's. A small v is a vacancy.", "notes_with_values_in_HSE06_unless_they_name_another_method": [], "band_gap_eV": {"HSE06": 0.61, "r2SCAN": 0.37}, "binding_energies": {"at_fixed_charge": [{"reaction": "F_O(+1) + Ga_Sn(+1) → F_O–Ga_Sn(+2)", "binding_eV": {"HSE06": 0.48}}, {"reaction": "F_O(+1) + Ga_Sn(-1) → F_O–Ga_Sn(0)", "binding_eV": {"HSE06": 0.45, "r2SCAN": 0.44, "r2SCAN_in_the_large_cell": 0.43}}], "by_fermi_level_in_HSE06": [{"fermi_level": "the valence band's top", "reaction": "F_O(+1) + Ga_Sn(+1) → F_O–Ga_Sn(+2)", "binding_eV": {"HSE06": 0.48}}, {"fermi_level": "mid-gap", "reaction": "F_O(+1) + Ga_Sn(-1) → F_O–Ga_Sn(0)", "binding_eV": {"HSE06": 0.45}}, {"fermi_level": "the conduction band's bottom", "reaction": "F_O(+1) + Ga_Sn(-1) → F_O–Ga_Sn(0)", "binding_eV": {"HSE06": 0.45}}], "between_neutral_defects_in_HSE06": {"binding_eV": {"HSE06": 0.83}, "with_their_carriers_in_the_crystal": ["F_O(+1)"]}}, "stable_charges_in_HSE06": [2, 0], "charge_transition_levels": [{"transition": "(+2/0)", "above_valence_band_eV": {"HSE06": 0.21, "r2SCAN": -0.05, "r2SCAN_in_the_large_cell": -0.02}, "below_conduction_band_in_HSE06_eV": 0.4}], "levels_of_metastable_charges_between": [{"transition": "(+2/+1)", "above_valence_band_eV": {"HSE06": 0.5, "r2SCAN": 0.23}, "below_conduction_band_in_HSE06_eV": 0.11}], "parts_alone": {"F_O": {"stable_charges_in_HSE06": [1], "charge_transition_levels": []}, "Ga_Sn": {"stable_charges_in_HSE06": [1, 0, -1], "charge_transition_levels": [{"transition": "(+1/0)", "above_valence_band_eV": {"HSE06": 0.16}, "below_conduction_band_in_HSE06_eV": 0.45}, {"transition": "(0/-1)", "above_valence_band_eV": {"HSE06": 0.23}, "below_conduction_band_in_HSE06_eV": 0.39}]}}, "states": [{"method": "HSE06", "charge": 2, "stable_for_fermi_levels_eV": [0.0, 0.21], "net_spin_μB": 0, "structure": "One Ga lies 0.52 Å from a 4-fold site of Sn, with 1 F at 1.80 Å and 3 O at 1.82 to 1.87 Å. One F lies between the sites, with 1 Ga at 1.80 Å, 7 O at 2.94 to 3.22 Å and 4 Sn at 2.95 to 3.04 Å. A 4-fold site of O is empty, 2.23 Å from the Ga and 3.17 Å from the F. Those two atoms are 1.80 Å apart. Of the host's other atoms, these have drawn apart: Sn–O from 2.22 to 2.92 Å.", "energy_eV": {"HSE06": 2003.463}, "of_which_Kumagai_Oba_correction_eV": 0.168, "nearest_atoms": ["Ga 0.02 -0.76 0.37", "F -0.02 -0.61 -1.42", "O 1.61 -0.07 0.96", "O -1.62 -0.30 1.06", "O 0.11 -2.50 1.04", "Sn 2.01 1.49 2.31", "Sn -2.02 1.38 2.32", "O -1.68 3.07 1.07", "Sn -0.02 3.51 -0.21", "O 1.71 3.22 1.06", "Sn -1.90 -2.45 -2.75", "Sn 1.89 -2.46 -2.76", "Sn -1.88 1.37 -2.76", "Sn 1.88 1.36 -2.75", "O 0.00 -2.48 -3.90"]}, {"method": "HSE06", "charge": 1, "stable_for_fermi_levels_eV": null, "net_spin_μB": 1, "structure": "One Ga lies 0.52 Å from a 4-fold site of Sn, with 1 F at 1.80 Å and 3 O at 1.83 to 1.88 Å. One F lies between the sites, with 1 Ga at 1.80 Å, 7 O at 2.96 to 3.17 Å and 4 Sn at 2.98 to 3.04 Å. A 4-fold site of O is empty, 2.24 Å from the Ga and 3.16 Å from the F. Those two atoms are 1.80 Å apart. Its largest moments, in μB, are 0.23 on Sn, 0.18 on Sn and 0.12 on Sn.", "energy_eV": {"HSE06": 2003.966}, "of_which_Kumagai_Oba_correction_eV": 0.009}, {"method": "HSE06", "charge": 0, "stable_for_fermi_levels_eV": [0.21, 0.61], "net_spin_μB": 0, "structure": "One F lies on a 4-fold site of O, with 3 Sn at 2.30 to 2.32 Å, 4 O at 2.60 to 2.75 Å and 1 Ga at 2.61 Å. One Ga lies 0.31 Å from a 4-fold site of Sn, with 3 O at 2.05 to 2.59 Å and 1 F at 2.61 Å. Those two atoms are 2.61 Å apart.", "energy_eV": {"HSE06": 2003.886}, "of_which_Kumagai_Oba_correction_eV": 0, "nearest_atoms": ["F 1.09 -0.09 0.71", "Ga -1.09 0.09 -0.71", "O -2.74 -0.05 0.51", "O -0.78 1.84 0.53", "Sn 1.02 -2.14 1.76", "Sn 1.01 1.97 1.74", "Sn 3.02 -0.07 -0.59", "O -0.80 -2.09 0.65", "O 2.91 -1.95 0.55", "O 2.87 1.82 0.56"], "next_state_found": {"method": "HSE06", "higher_by_eV": {"HSE06": 0.35}, "net_spin_μB": 0, "structure": "One Ga lies 0.70 Å from a 4-fold site of Sn, with 1 F at 1.84 Å, 3 O at 2.01 to 2.08 Å and 1 Sn at 3.04 Å. One F lies between the sites, with 1 Ga at 1.84 Å, 7 O at 2.92 to 3.27 Å and 4 Sn at 3.05 to 3.07 Å. A 4-fold site of O is empty, 1.75 Å from the Ga and 3.01 Å from the F. Those two atoms are 1.84 Å apart."}}], "search": {"charges_tried": [-2, -1, 0, 1, 2], "r2SCAN_relaxations_in_the_small_cell": 333, "r2SCAN_relaxations_in_the_main_cell": 37, "HSE06_relaxations": 6}, "host_crystal": {"lattice": "relaxed in r²SCAN", "primitive_cell_Å": ["3.8076 0.0000 0.0000", "0.0000 3.8076 0.0000", "0.0000 0.0000 4.9395"], "atoms_Å": ["Sn 0.9519 0.9519 1.1471", "Sn 2.8557 2.8557 3.7924", "O 2.8557 0.9519 0.0000", "O 0.9519 2.8557 0.0000"], "static_permittivity_in_r2SCAN_xx_yy_zz": [20.8, 20.8, 11.6], "supercells": {"small": {"atoms": 72, "nearest_image_Å": 11.3}, "main": {"atoms": 120, "nearest_image_Å": 13, "matrix": [[-1, -2, 2], [2, 1, 2], [-2, 3, 0]], "k_point": [0.23, -0.23, -0.25]}, "large": {"atoms": 240, "nearest_image_Å": 17}}}, "run_times": ["search of many r²SCAN relaxations, four at a time, in the small cell, 9 runs (72 atoms): 539 to 2,341 s each on 16 vCPUs (AMD EPYC).", "r²SCAN relaxation, in the main cell, 38 runs: 53 to 275 s each on 8 vCPUs (AMD EPYC, Intel Xeon).", "HSE06 band edges, in the primitive cell (4 atoms): 7 s on 32 vCPUs (AMD EPYC).", "r²SCAN band edges, in the primitive cell, 2 runs (4 atoms): 6 to 8 s each on 32 vCPUs (AMD EPYC).", "HSE06 relaxation, in the main cell, 7 runs: 6 to 15 s each on one H100.", "r²SCAN relaxation, in the large cell, 3 runs: 5 to 6 s each on one H100."]}